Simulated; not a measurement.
{"formula": "PbSe", "space_group": "Fm-3m", "property": "an insulator's quasiparticle gap, as photoemission measures it", "method": {"name": "G₀W₀, starting from the crystal as relaxed in r²SCAN+rVV10", "program": "dft", "settings": {"start": "HSE06"}, "as_run": ["G₀W₀ from HSE06, by the DFT code, on the structure that r²SCAN+rVV10 relaxed in the DFT code, with the screening's full dependence on frequency and without spin–orbit coupling or phonons."], "by_quantity": ["band gap, least direct gap: G₀W₀ from HSE06"], "in_general": "One step of many-body perturbation theory corrects a starting functional's band edges for screened exchange and correlation. Excitons, phonons and spin–orbit coupling, which usually lower absorption edges, are left out. Started from r²SCAN it averaged 0.1 eV above 24 simple solids' measured gaps, and started from HSE06 0.3, scattering by 0.2. From r²SCAN, shallow filled d levels left gaps too narrow, by 1.4 eV in CuCl and 0.5 in ZnO, probably partly because our basis is incomplete. The DFT code calculates the quasiparticle levels. Our own scripts extrapolate them in plane waves and k-points, interpolate the corrections onto the crystal's denser bands, and for heavy atoms may estimate spin–orbit coupling from its effect in r²SCAN."}, "notes": ["G₀W₀ from HSE06, by the DFT code, on the structure that r²SCAN+rVV10 relaxed in the DFT code, with the screening's full dependence on frequency and without spin–orbit coupling or phonons."], "values": {"band_gap_by_G₀W₀_from_HSE06_in_eV": 0.91, "least_direct_gap_by_G₀W₀_from_HSE06_in_eV": 0.91, "excess_of_the_least_direct_gap_over_the_band_gap_by_G₀W₀_from_HSE06_in_eV": 0}, "structure": {"cell": {"a": 6.14}, "sites": [["Pb", "4a", 0, 0, 0], ["Se", "4b", 0.5, 0.5, 0.5]], "relaxed_in": "r²SCAN+rVV10", "starting_structure": "a measured one from the Crystallography Open Database"}, "notes_on_the_results": {"notes": ["Band gap by G₀W₀: 0.91 eV, direct, at L.", "In HSE06, G₀W₀'s two edge states lie 0.73 eV apart. With bare exact exchange in place of HSE06's exchange and correlation they would lie 3.9 eV apart, so screening takes back 3.0 eV. The quasiparticles' weights Z are 0.78 at the top and 0.80 at the bottom.", "Convergence: 343 k-points, with the screening and the empty bands cut off at 100 eV, give an unconverged 0.72 eV. Extrapolating the mesh, from 128 and 343 points, changes that by +0.03 eV. Extrapolating the basis, by runs with harder PAW files and cutoffs of up to 600 eV on a coarser mesh, from r²SCAN, changes it by +0.16 eV. The numerical error is about ±0.13 eV, mostly from carrying the basis's effect from the coarser mesh to the edge states.", "Spin–orbit coupling narrows r²SCAN's gap by 0.55 eV."], "on_the_method": {"caveats": ["The numerical error is about ±0.13 eV, mostly from carrying the basis's effect from the coarser mesh to the edge states."], "uncertainty_of_the_calculation": {"band gap": "0.13 eV"}}}, "run_times": {"this_calculation": ["G₀W₀@HSE06 quasiparticle energies with their ground state, 2 runs (2 atoms, 146 bands, 100 eV screening cutoff): 42 s (128 k-points) and 2.3 min (7×7×7 k-mesh) on 4 vCPUs (Intel Xeon).", "G₀W₀@r²SCAN quasiparticle energies with their ground state, 4 runs (2 atoms, 2×2×2 k-mesh): from 2 s (146 bands, 100 eV screening cutoff) to 3.2 min (1,951 bands, 600 eV screening cutoff) on 4 vCPUs (Intel Xeon), summing to 4.7 min.", "r²SCAN+rVV10 single point with band energies (2 atoms, 7×7×7 k-mesh, bands at 24 k-points): 2 s on 4 vCPUs (Intel Xeon).", "r²SCAN single point, 2 runs (2 atoms): 1 s (6×6×6 k-mesh) and 2 s (9×9×9 k-mesh) on 4 vCPUs (Intel Xeon).", "r²SCAN single point with band energies, 3 runs (2 atoms): from 2 s (7×7×7 k-mesh, bands at 73 k-points) to 2 s (6×6×6 k-mesh, bands at 6 k-points) on 4 vCPUs (Intel Xeon), summing to 6 s.", "r²SCAN+SOC single point with band energies, 2 runs (2 atoms, 6×6×6 k-mesh): 4 s (bands at 6 k-points) and 10 s (with a search for the band edges over many further k-points) on 4 vCPUs (Intel Xeon).", "Together these used 32 vCPU-minutes."]}}